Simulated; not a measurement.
{"formula": "NiAlCr4S8", "space_group": "F-43m", "property": "piezoelectric response", "method": {"name": "r²SCAN, from the Berry phases and stresses of strained cells, the Born charges and the vibrations at Γ, at 0 K, with those charges from Berry phases, and with the electronic permittivity in HSE06, in its magnetic order and averaged over that order's domains", "program": "dft", "known_error": "In our tests of r²SCAN on three crystals like wurtzite, d₃₃ was 2 to 20% from the measured one, and a soft crystal's coefficients, or those whose electrons' and atoms' parts largely cancel, can be much further off; none of those tests was on a magnet."}, "notes": ["Perturbation theory here doesn't take r²SCAN with spin, so the electronic permittivity, on which k² and g rest in part, is HSE06's. In our tests HSE06's electronic permittivity was 5% below the measured one in MnO, and 7 to 25% below PBEsol+U's in four oxides.", "The coefficients are the independent ones of one structural domain, in Voigt's notation, with x along a and y in the plane of a and b. e is for a held strain, and d for a free crystal. Both change sign in the inverted crystal.", "The remaining notes are on the crystal's structure and ground state.", "r²SCAN's large moments can open a gap in a chalcogenide or pnictide of Fe, Co or Ni that is really a metal, as FeSe is, though a real gap may also be over twice as wide.", "r²SCAN can choose the wrong magnetic order, or give one to a crystal that really has none."], "caution": "Some of these results are doubtful; see the notes after them.", "values": {"largest_longitudinal_e_C_per_m2": 0.07, "largest_longitudinal_d_pC_per_N": 0.6, "largest_shear_d_pC_per_N": 1.1, "size_of_hydrostatic_d_pC_per_N": 0.0, "largest_longitudinal_g_mV_m_per_N": 6.9, "largest_thickness_coupling_k2_percent": 0.0, "largest_shear_thickness_coupling_k2_percent": 0.1, "largest_clamped_film_e31f_C_per_m2": 0.06, "largest_harvesting_figure_GPa": 0.04, "e_C_per_m2": {"e14": 0.06}, "d_pC_per_N": {"d14": 1.1}, "elastic_constants_GPa": {"C11": 156, "C12": 65.0, "C44": 52.1}}, "structure": {"cell": {"a": 9.886}, "sites": [["Ni", "4a", 0, 0, 0], ["Al", "4c", 0.25, 0.25, 0.25], ["Cr", "16e", 0.6303, 0.6303, 0.6303], ["S", "16e", 0.3828, 0.3828, 0.3828], ["S", "16e", 0.8699, 0.8699, 0.8699]], "relaxed_in": "r²SCAN", "starting_structure": "a guess, made by putting other elements into another crystal's structure, and relaxing or resizing it with learned potentials"}, "ground_state": {"method": "r²SCAN", "program": "dft", "energy_above_hull_meV_per_atom": 0, "magnetic_order": "antiferromagnetic"}, "notes_on_the_results": {"notes": ["The longitudinal e is largest in size along [111], at +0.07 C/m². Of that, −0.09 comes from the electrons with the atoms held, and +0.16 from the atoms' shifts, to which the vibration at 421 cm⁻¹ (51% Al and 48% S, by kinetic energy) gives +0.20.", "A plate's most nearly longitudinal thickness vibration has a coupling k² of under 0.1%, however the plate is cut. A shear thickness vibration's k² is up to 0.1%, with the normal along [110]. Its motion is along (x, y, z) = (0.00, 0.00, 1.00), with an e of 0.06 C/m² in size and a stiffness at zero field of 52.1 GPa. The static permittivity along that normal is 10.7.", "In a film that its substrate holds in the plane, the transverse coefficient e₃₁,f, which is the charge on its faces for a stretch in the plane, is up to 0.06 C/m² in size, with the film's normal along (x, y, z) = (0.45, 0.45, 0.77). With that normal, e₃₁,f is −0.06 C/m² for a stretch along (x, y, z) = (0.71, −0.71, 0.00), against −0.03 for one across that. Of the −0.06, +0.08 comes from the electrons with the atoms held, and −0.14 from the atoms' shifts, to which the vibration at 421 cm⁻¹ (51% Al and 48% S, by kinetic energy) gives −0.19. The harvesting figure e₃₁,f²/ε is under 0.1 GPa.", "In size, the largest longitudinal d is 0.6 pC/N, along [111]. The largest voltage coefficient g of a plate with electrodes on its faces, which is d over the free crystal's permittivity, both along its normal, is 6.9 mV m/N, along [111]. The largest shear coefficient of any cut is 1.1 pC/N in size, with the field along [001], and the shear in the plane normal to the field. The crystal isn't polar, so an equal pressure on all sides gives no polarisation.", "No total e here reaches 0.1 C/m², and two programs' values can differ by 0.02 C/m², so e and the figures that follow from it are rough.", "For comparison, the crystal was relaxed again and calculated wholly in PBEsol, with a U of 2.8 eV on Cr and 6.2 eV on Ni. Its volume there is 0.4% larger. Its gap on the k-mesh is then 1.10 eV. That gives a largest longitudinal e of 0.00 C/m² and d of 0.0 pC/N. That relaxation, and any run in PBEsol with phonons or Berry phases, count in this record's times, but not in its values.", "The remaining notes are on the crystal's structure and ground state.", "In its magnetic order, a distortion strains the crystal by up to 1.9% and shifts atoms by up to 0.08 Å, which is averaged out in the structure that is given."]}, "run_times": {"this_property": ["r²SCAN finite-difference Γ-point phonons with their ground state (28 atoms, 64 k-points, spin-polarised): 9.8 min on 16 vCPUs (AMD EPYC).", "r²SCAN single point with Berry-phase polarisation, 22 runs (28 atoms, spin-polarised): from 26 s to 2.1 min (both of those: 144 k-points) on 16 vCPUs (AMD EPYC), summing to 30 min.", "HSE06 single point (28 atoms, 3×3×3 k-mesh, spin-polarised): 42 s on 16 vCPUs (AMD EPYC).", "HSE06 DFPT permittivity and Born charges with their ground state (28 atoms, 3×3×3 k-mesh, further k-points of its own for the field's response, spin-polarised): 17 min on 32 vCPUs (AMD EPYC).", "PBEsol+U single point, 2 runs (28 atoms, 36 k-points, spin-polarised): 25 to 27 s each on 4 vCPUs (AMD EPYC).", "PBEsol+U single point (28 atoms, 96 k-points, spin-polarised): 21 s on 16 vCPUs (AMD EPYC).", "PBEsol+U search for the lowest filling of the orbitals (28 atoms, 8 k-points, spin-polarised, light settings): 89 s on 4 vCPUs (AMD EPYC).", "PBEsol+U relaxation (28 atoms, 36 k-points, spin-polarised, 6 steps): 18 s on 16 vCPUs (AMD EPYC).", "PBEsol+U single point with band energies, 6 runs (28 atoms, 96 k-points, spin-polarised): from 17 s (bands at 3 k-points) to 40 s (bands at 33 k-points) on 16 vCPUs (AMD EPYC), summing to 2.5 min.", "PBEsol+U DFPT Γ-point phonons, permittivity and Born charges with their ground state (28 atoms, 64 k-points, 240-point k-mesh for the field's response in a reduced basis, spin-polarised): 1.7 h on 32 vCPUs (Intel Xeon).", "PBEsol+U single point with Berry-phase polarisation, 5 runs (28 atoms, 100 k-points, spin-polarised): 16 to 44 s each on 16 vCPUs (AMD EPYC), summing to 2.6 min.", "Together these used 75 vCPU-hours."]}}